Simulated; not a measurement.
{"step": "cyclo[C(CH2CH3)(SiI)CHCHCHCH]* → (EtCp)* + SiI*", "abbreviations": {"EtCp": "ethylcyclopentadienyl, C7H9"}, "face": "NiSi(111)", "about": "Part of a network of reactions for the thermal atomic layer deposition of NiSi on itself. The slab was cut from the crystal at rev-vdW-DF2's lattice (a = 5.156, b = 3.364, c = 5.600 Å), and is 8.2 Å thick, with its lowest 57% of atoms held and Ni and Si outermost. In rev-vdW-DF2 it had the lowest surface energy, by only 1 to 3%, of 39 endings of 9 low-index faces that aren't polar, each in its smallest cell, at chemical potentials midway between those of the film's equilibria with its two neighbouring solids. In rev-vdW-DF2's tests of this slab with Cl, CO and an adatom, a finer k-mesh than the energies' moved an energy of adsorption by up to 0.01 eV (0.8%), a wider cell (where the site was the same) by 0.009 eV (0.7%), and more held layers by 0.03 eV (2.3%), where the percentages are of those energies' mean size.", "method": "Plane-wave PAW DFT in our DFT code. rev-vdW-DF2 made the structures and vibrations, from starts that learned potentials proposed, and r²SCAN+rVV10, optB88-vdW and RPBE are single points on those structures. optB88-vdW is close kin to rev-vdW-DF2, so their agreement shows little, and RPBE has no dispersion, so it binds large fragments too weakly. A star marks what is adsorbed. Each fragment is alone in its cell on a clean face, where a film that grows is crowded and rough. Energies are electronic, with no zero-point energy unless they say so. The slab is Ni42Si48, with its lowest 51 atoms held, in a cell of 1.16 nm² by 27.5 Å, with a dipole correction. Its k-mesh is 2×2 shifted for structures and 3×3 shifted for energies, which are extrapolated from a Gaussian smearing of 0.2 eV. Each energy had a search for lower electronic states. rev-vdW-DF2's also tested for a magnet, and the other methods have spin only where it found one. Wavenumbers are with the slab held still, so by the reduced mass the stretch of a bond to one of its atoms is too low, by up to about half where that atom is much the lighter. Reactants and products are each at their lowest found, and apart, from runs that aren't among those timed here. Atoms count as bonded within 1.22 times the sum of their covalent radii plus 0.1 Å, and hollows of different stacking aren't told apart.", "search": "The learned potential PET-MAD began 18 scans and 40 guesses with the bonds half made, and refined the lowest, which it also tried at 24 other places. Another learned potential climbed from 32 copies of the lowest tops. DFT tried 4 of the lowest paths, and a lower one may exist. Moves between sites and conformers are taken to be faster than the step. One calculator jumped between all these structures, which is the likely cause of any warning on its trajectory's energy.", "known_errors": ["Against 15 barriers of small molecules on Ru, Rh, Ir and NiAl, derived from measurements (three are those of functionals that match molecular beams, one of them RPBE), the mean absolute error was 0.41 eV (46% of the mean size) in rev-vdW-DF2, 0.50 (55%) in r²SCAN+rVV10, 0.35 (39%) in optB88-vdW and 0.16 (18%) in RPBE. On average rev-vdW-DF2 put the 7 from the gas 0.56 eV (77%) too low, the 5 splittings on the surface 0.29 eV (31%) too low and the 3 recombinations 0.28 eV (22%) too high. In rev-vdW-DF2, 29 differences between them of over 0.2 eV (0.87 on average) were 58% off, and 86% had the right sign. So rev-vdW-DF2 missed our pass mark (0.2 eV and 25%, with differences under 50% off and 85% right in sign). RPBE met it. Trends between faces are barely tested. No measured case had a halogen, a precursor or a large ligand, or was on Mo or a silicide.", "A random 162 steps were searched again on PET-MAD alone, about three times as hard and from another seed. In rev-vdW-DF2 its top was over 0.1 eV lower (about 14% of a typical barrier) in 24, and that much higher in 11. Only 10 of the lower ones were converged saddles that lead to the products, and those were at most 0.5 eV lower.", "As a test of the program alone, VASP made r²SCAN+rVV10 single points on the same structures for 1099 steps of smaller fragments without spin. Its barriers differed from our DFT code's by a mean 0.004 eV (0.6% of their mean size), and by at most 0.03."], "outcome": "The top is a saddle that was converged on DFT's forces, with a negative curvature along its mode. DFT relaxations from its two sides gave the structures before and after it. Those could stop at 0.05 eV/Å, so either may be a shelf and no true minimum.", "top_above_the_reactants_eV": {"rev-vdW-DF2": 0.73, "r²SCAN+rVV10": 0.81, "optB88-vdW": 0.62, "RPBE": 0.61, "range": "0.20 eV, 29% of their mean size (0.19 eV without RPBE)"}, "reaction_energy_eV": {"rev-vdW-DF2": -1.0, "r²SCAN+rVV10": -1.21, "optB88-vdW": -1.0, "RPBE": -1.14, "range": "0.21 eV, 19% of their mean size (0.21 eV without RPBE)", "signs": "agree"}, "rates": {"about": "By transition-state theory, at kT/h over the highest in free energy of the top and the two sides, with no tunnelling, diffusion or count of equivalent paths. Where two fragments meet, a constant is per site, and is to be multiplied by both coverages. The adsorbate's atoms vibrate harmonically on a rigid slab, with imaginary modes and those under 50 cm⁻¹ raised to that, which understates the entropy of what is loosely bound.", "°C": [200, 300, 400], "forward": {"rev-vdW-DF2_zero_point_change_to_the_top_eV": -0.03, "rev-vdW-DF2_prefactor_over_the_top_at_300_°C_per_s": "7.3e+13", "log10_rate_constant_per_s": {"rev-vdW-DF2": [6.3, 7.7, 8.7], "r²SCAN+rVV10": [5.5, 7.0, 8.1], "optB88-vdW": [7.5, 8.7, 9.5], "RPBE": [7.6, 8.8, 9.6], "range": [2.1, 1.8, 1.5], "range_without_RPBE": [2.0, 1.7, 1.4]}}, "backward": {"rev-vdW-DF2_zero_point_change_to_the_top_eV": -0.04, "rev-vdW-DF2_prefactor_over_the_top_at_300_°C_per_s": "1.9e+13", "log10_rate_constant_per_s": {"rev-vdW-DF2": [-4.8, -1.6, 0.6], "r²SCAN+rVV10": [-7.9, -4.1, -1.5], "optB88-vdW": [-3.6, -0.6, 1.5], "RPBE": [-5.0, -1.8, 0.5], "range": [4.3, 3.5, 3.0], "range_without_RPBE": [4.3, 3.5, 3.0]}}}, "in_rev-vdW-DF2": {"apart": {"cyclo[C(CH2CH3)(SiI)CHCHCHCH]*": "Si to 1 Ni and 2 Si; C to 1 Si (×3); C to 1 Ni", "(EtCp)*": "C to 1 Si (×3)", "SiI*": "Si to 2 Ni and 3 Si"}, "along_the_path": {"before": {"eV_against_the_top_on_the_structures_mesh": -0.53, "parting_C8–Si9_Å": 1.97, "bonded": "Si to 2 Si; C to 1 Si (×2)"}, "top": {"eV_against_the_top_on_the_structures_mesh": 0.0, "parting_C8–Si9_Å": 2.84, "bonded": "Si to 1 Ni and 3 Si; C to 1 Si (×2)"}, "after": {"eV_against_the_top_on_the_structures_mesh": -0.32, "parting_C8–Si9_Å": 3.73, "bonded": "Si to 1 Ni and 3 Si; C to 1 Si (×2)"}}, "at_the_top": {"bonds_to_the_slab_Å": {"Si9–Si(s)": [2.38, 2.4, 2.6], "Si9–Ni(s)": [2.57], "C11–Si(s)": [1.99], "C13–Si(s)": [2.02]}, "own_bonds_Å": {"C1–C5": 1.52, "C5–C8": 1.5, "Si9–I10": 2.59, "C8–C11": 1.5, "C11–C13": 1.55, "C13–C15": 1.47, "C8–C17": 1.43, "C15–C17": 1.37}, "bader_charge_e": -1.07, "bader_charges_e": {"C1": 0.02, "C5": 0.05, "C8": -0.06, "Si9": 0.26, "I10": -0.42, "C11": -0.55, "C13": -0.51, "C15": -0.04, "C17": -0.03}, "work_function_eV": {"clean": 4.92, "with_it": 4.36}, "d_band_centre_of_the_bonded_atoms_when_clean_eV": -1.9, "largest_move_of_a_slab_atom_Å": 0.37, "wavenumbers_cm-1": "135i 20 47 55 84 96 112 143 158 200 211 272 284 290 329 341 424 548 608 613 738 753 781 843 873 908 940 970 990 1009 1027 1049 1075 1133 1180 1209 1227 1245 1326 1366 1381 1404 1434 1443 1466 2853 2883 2922 2935 2957 2999 3011 3098 3116", "structure_Å": "C1 0.00 0.00 3.09; H2 0.09 0.81 2.35; H3 0.38 -0.92 2.62; H4 0.67 0.25 3.93; C5 -1.43 -0.15 3.59; H6 -1.43 -0.84 4.47; H7 -1.80 0.81 3.99; C8 -2.46 -0.74 2.68; Si9 -2.96 1.54 1.05; I10 -3.34 3.08 3.10; C11 -2.18 -1.97 1.86; H12 -1.47 -2.59 2.44; C13 -3.55 -2.69 1.75; H14 -3.50 -3.75 2.02; C15 -4.46 -1.89 2.59; H16 -5.51 -2.15 2.75; C17 -3.84 -0.76 3.06; H18 -4.30 0.00 3.69; Si(s) -4.11 0.16 -0.54; Ni(s) -4.74 2.53 -0.51; Si(s) -2.70 3.65 -0.43; Si(s) -0.97 1.32 -0.25; Si(s) -1.30 -1.98 0.08; Si(s) -4.36 -2.78 -0.09"}}, "run_times": ["a search for a fragment's poses with the learned potential PET-MAD (108 atoms): 821 s on 16 vCPUs (AMD EPYC).", "a search for a step's saddles with the learned potential PET-MAD (108 atoms): 1,896 s on 16 vCPUs (AMD EPYC).", "rev-vdW-DF2 search for a saddle and its ends in our DFT code, with the learned potential PET-MAD choosing the steps, 2 runs (108 atoms): 703 to 1,817 s each on 16 vCPUs (AMD EPYC).", "rev-vdW-DF2 relaxation of a slab in our DFT code (90 atoms): 40 s on 16 vCPUs (AMD EPYC).", "rev-vdW-DF2 single point on a slab in our DFT code, with a search for lower electronic states, 3 runs (90 to 108 atoms): 25 to 364 s each on 16 vCPUs (AMD EPYC).", "r²SCAN+rVV10 single point on a slab in our DFT code, with a search for lower electronic states, 2 runs (90 to 108 atoms): 171 to 251 s each on 16 vCPUs (AMD EPYC).", "optB88-vdW single point on a slab in our DFT code, with a search for lower electronic states, 2 runs (90 to 108 atoms): 38 to 84 s each on 16 vCPUs (AMD EPYC).", "RPBE single point on a slab in our DFT code, with a search for lower electronic states, 2 runs (90 to 108 atoms): 40 to 46 s each on 16 vCPUs (AMD EPYC).", "searches for saddles and their ends with a learned potential, and not DFT (108 atoms): 31 s on one shared H100.", "rev-vdW-DF2 force constants of an adsorbate by finite differences in our DFT code, 3 runs (108 atoms): 790 to 1,964 s each on 16 vCPUs (AMD EPYC, Intel Xeon)."]}